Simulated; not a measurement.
{"formula": "NiIr5", "space_group": "Amm2", "property": "electric field gradients and quadrupole couplings", "method": {"name": "r²SCAN", "program": "our DFT code", "known_error": "These runs use our DFT code's usual PAW data, as the ground state did."}, "notes": ["The gradients are for atoms at rest. Vzz is the tensor's principal value of largest size. A coupling is the size of eQVzz/h, for the isotope's tabulated quadrupole moment Q (Stone, IAEA, INDC(NDS)-0833, 2021). A site's number counts its element's sites in the structure's order.", "Spin–orbit coupling is left out, which can move the gradients at and beside Ir. In our tests it moved some heavy elements' by next to nothing, and Bi's in Bi₂Se₃ by over half.", "The gradients are those of the magnetic state, whose order, uneven filling of the orbitals or slight distortion can give a site a gradient or an asymmetry that the structure's symmetry forbids. Where it makes a site's atoms differ, the largest is given. An NQR line leaves out the hyperfine field of that order, which would split it.", "The remaining notes are on the crystal's structure and ground state.", "r²SCAN can give a metal moments that are too large, or that the real one lacks, and can choose the wrong order."], "caution": "Some of these results are doubtful; see the notes after them.", "values": {"sites": {"Ni": {"Vzz_1e21_V_per_m2": 1.34, "asymmetry": 0.72, "isotope": "61Ni", "quadrupole_coupling_size_MHz": 5.23, "highest_NQR_line_MHz": 2.83}, "Ir1": {"Vzz_1e21_V_per_m2": 3.5, "asymmetry": 0.66, "Vzz_axis": "along c", "isotope": "191Ir", "quadrupole_coupling_size_MHz": 69.0, "highest_NQR_line_MHz": 36.9}, "Ir2": {"Vzz_1e21_V_per_m2": -2.63, "asymmetry": 0.68, "Vzz_axis": "along b (towards a neighbouring Ir)", "isotope": "191Ir", "quadrupole_coupling_size_MHz": 52.0, "highest_NQR_line_MHz": 27.9}, "Ir3": {"Vzz_1e21_V_per_m2": 2.42, "asymmetry": 0.3, "Vzz_axis": "along a", "isotope": "191Ir", "quadrupole_coupling_size_MHz": 47.7, "highest_NQR_line_MHz": 24.2}, "Ir4": {"Vzz_1e21_V_per_m2": -6.4, "asymmetry": 0.71, "Vzz_axis": "along b (towards a neighbouring Ir)", "isotope": "191Ir", "quadrupole_coupling_size_MHz": 126, "highest_NQR_line_MHz": 68.2}, "Ir5": {"Vzz_1e21_V_per_m2": -2.95, "asymmetry": 0.42, "Vzz_axis": "along c", "isotope": "191Ir", "quadrupole_coupling_size_MHz": 58.2, "highest_NQR_line_MHz": 29.9}}}, "structure": {"cell": {"a": 4.347, "b": 2.718, "c": 13.965}, "sites": [["Ni", "2a", 0, 0, 0], ["Ir", "2a", 0, 0, 0.3356], ["Ir", "2a", 0, 0, 0.6628], ["Ir", "2b", 0.5, 0, 0.1068], ["Ir", "2b", 0.5, 0, 0.4459], ["Ir", "2b", 0.5, 0, 0.7787]], "relaxed_in": "r²SCAN", "starting_structure": "a calculated one from the Alexandria database"}, "ground_state": {"method": "r²SCAN", "program": "our DFT code", "energy_above_hull_meV_per_atom": 83, "magnetic_order": "antiferromagnetic"}, "notes_on_the_results": {"notes": ["At Ir1, a coarser mesh of k-points changes the gradient by 8%.", "At Ir2, a coarser mesh of k-points changes the gradient by 15%.", "At Ir3, a coarser mesh of k-points changes the gradient by 17%.", "By Löwdin's projections in our DFT code, Ir1's d orbitals hold 7.87 electrons, and dxy + dx²−y² − (dxz + dyz)/2 − dz² is −0.06, with z along the axis of Vzz; Ir4's d orbitals hold 7.90 electrons, and dxy + dx²−y² − (dxz + dyz)/2 − dz² is −0.05, with z along the axis of Vzz; Ir5's d orbitals hold 7.88 electrons, and dxy + dx²−y² − (dxz + dyz)/2 − dz² is −0.05, with z along the axis of Vzz. These counts move charge from anions to cations, so they compare only between sites with like neighbours, and to about 0.03 electron. A positive imbalance makes Vzz more positive, but uneven p orbitals, which aren't counted, often outweigh it.", "The gradient at Ir1, Ir2, Ir3, Ir4 and Ir5 is less sure than the known error says.", "The gradient at Ni is less sure than the known error says. In our repeats of gradients over 0.3 × 10²¹ V/m² that passed our other checks, our DFT code's and VASP's sizes differed by over a quarter at 17 of 48 sites of Ni, against 4% of the sites of most other elements.", "At Ni, a coarser mesh of k-points may change the gradient by up to a quarter, or by 0.04 × 10²¹ V/m² where it is small.", "The remaining notes are on the crystal's structure and ground state.", "Another structure of this formula, one from Alexandria in space group Pmmn, lies 46 meV per atom below the crystal."]}, "run_times": {"this_property": ["Our DFT code, r²SCAN single point with electric field gradients, 3 runs (12 atoms, 1,122 k-points, spin-polarised): 2.2 to 4.6 min each on 16 vCPUs (Intel Xeon), summing to 11 min.", "Our DFT code, r²SCAN search for the lowest filling of the orbitals with electric field gradients (12 atoms, 1,122 k-points, spin-polarised): 4.8 min on 16 vCPUs (Intel Xeon).", "Our DFT code, r²SCAN single point with electric field gradients on a coarser k-mesh as a check (12 atoms, 540 k-points, spin-polarised): 3.1 min on 4 vCPUs (Intel Xeon).", "Our DFT code, r²SCAN single point (12 atoms, 540 k-points, spin-polarised): 1.7 min on 16 vCPUs (AMD EPYC).", "Together these used 4.9 vCPU-hours."]}}